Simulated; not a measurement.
{"material": "amorphous SiO₂/largely crystalline HfO₂ with an oxide layer of 50% Ba and 50% In, at 3.6×10¹⁴ cations/cm²", "family": "thinner and thicker dipole layers between amorphous silica and largely crystalline hafnia", "design": {"dopant": "Ba", "codopant": "In", "share": 50, "cations": 4}, "added_cations_1e14_per_cm2": {"Ba": 1.81, "In": 1.81}, "method": "Learned potentials made this structure. NEP89 quenched the two films, and PET-MAD relaxed them, and then, with every mass set to 25 u, melted the middle of the stack at 5000 K, held it at 3200 K for 4.5 ps, cooled it to 1400 K in 9 ps and then to 100 K, and relaxed it. r²SCAN at 500 eV (PAW, Γ point, dipole correction) then relaxed it for up to 12 steps, towards 0.12 eV/Å. Atoms tagged 0 stayed where the potentials put them, and those tagged 2 moved as one body. The undoped stacks' and crystalline oxides' values were calculated beforehand in the DFT code, with the same PAW files. A threshold shift is the vacuum step of a blank, which is the same stack with a layer of HfO₂, less this stack's. The blank's layer has as many cations as this one. What HSE06 adds to the blank is taken from a blank with eight. No cell was tested for whether bonds still join the silica to the hafnia.", "check_against_measurements": "At this dose the method failed its check. With La, Al and Y, mean shifts from the blank were 0.165 V off, where predicting no shift gives 0.166, though the three came out in the measured order. From the stack with no layer, which wasn't the check's zero, they were 0.05 V off. The measured values were interpolated or scaled from other doses, and the other elements and quantities are unchecked at this one. No measured shift was compared for Ba. No measured shift was compared for In.", "limits": "There is no silicon channel, gate metal or fixed charge, and the layer was put at the interface by hand. The potentials have no explicit long-range electrostatics. PET-MAD's energies favour large dipoles more than r²SCAN's do, so it probably exaggerates differences between layers. The slab's free faces can set its gap. The melt's height is fixed by an assumed volume for each oxide, which the added thickness mostly repeats.", "note": "This is one small glass. Its step scatters from glass to glass by 0.6 to 1.2 V, depending on the layer, so only the mean of many is a prediction. A state's shares are as the DFT code divides it among the atoms, and another division would give other shares.", "zero_of_the_shifts": "The blank only adds HfO₂ to HfO₂, which should shift nothing, yet its vacuum step lies 0.21 ± 0.05 V from that of the stack with no layer, for an unknown cause. So the zero of these shifts is unsure by about that much, and those from the blank were mostly more negative than the measured ones.", "threshold_shift_of_all_cells_V": {"mean": -0.468, "standard_error": 0.082, "cells": 128, "mean_from_the_stack_with_no_layer": -0.255}, "r2SCAN": {"vacuum_step_hafnia_less_silica_eV": -1.44, "slab_gap_eV": 4.184, "highest_filled_state_shares": {"Si": 0.05, "O": 0.93, "Hf": 0.0, "Ba": 0.02, "In": 0.0}, "lowest_empty_state_shares": {"Si": 0.0, "O": 0.4, "Hf": 0.6, "Ba": 0.0, "In": 0.0}, "threshold_shift_V": -0.385, "largest_force_left_eV_per_angstrom": 0.441, "dopants": {"Ba": {"effective_coordination_number": 5.47, "oxygen_bond_angstrom": 2.697, "share_of_its_oxygens_on_Si": 0.79, "share_of_its_oxygens_on_Hf": 0.36}, "In": {"effective_coordination_number": 4.61, "oxygen_bond_angstrom": 2.112, "share_of_its_oxygens_on_Si": 0.3, "share_of_its_oxygens_on_Hf": 0.7}}, "Si_O_Si_bridges": 43, "oxygens_on_one_Si": 10, "O_O_bonds": 0}, "structure_from_the_learned_potentials": {"cell_angstrom": [10.5, 10.5, 28.0], "elements": "Si O Si O O O O O O Si O O Si O O O Si O O O Si O O O Si O O O O O Si O Si Si Si Si Si Si O O O O O Si Si O O O Si O O Si O Si Si O O Si O Si O O O O Si O O O O O Si O O Hf O O O O O O O O Hf Hf O Hf O O Hf O O O O O O O O O Hf Hf Hf Hf Hf Hf Hf O Hf O O O O O Hf Hf Hf Hf O O O Hf O O O Hf O O O Hf O O O O O Hf Hf O O O O Hf O Hf O O O O O Ba O In O In Ba", "tags": "001010011000010001111111000001010000111000110110110101100110010001101110211221221112112121212112221212111221111211212211222211222212122112121221111111111", "positions_angstrom": [[4.132, 8.754, 5.897], [2.688, 8.373, 5.196], [8.504, 9.574, 13.686], [7.721, 10.191, 6.258], [8.426, 8.673, 12.318], [3.812, 10.216, 6.505], [1.936, 1.716, 6.016], [3.56, 3.265, 9.985], [3.943, 9.151, 12.126], [5.612, 3.394, 6.609], [0.353, 2.418, 8.105], [10.269, 0.332, 6.612], [8.254, 7.881, 8.433], [9.349, 2.897, 10.244], [8.756, 3.938, 7.868], [3.432, 5.638, 8.316], [9.342, 2.672, 8.699], [2.916, 0.743, 10.891], [0.942, 4.927, 12.396], [5.302, 1.681, 9.996], [3.592, 7.759, 11.418], [5.889, 4.504, 10.626], [7.224, 3.041, 13.277], [1.462, 6.146, 9.933], [0.407, 1.832, 6.567], [3.043, 1.366, 8.285], [9.001, 9.326, 8.416], [4.945, 4.82, 6.186], [0.233, 7.231, 5.517], [2.212, 7.207, 12.126], [9.237, 6.753, 5.955], [3.382, 7.929, 9.828], [8.638, 3.799, 6.241], [2.546, 6.866, 8.94], [3.883, 5.871, 6.76], [1.753, 7.31, 6.043], [0.983, 6.243, 11.502], [6.244, 3.872, 14.259], [5.216, 2.976, 15.142], [9.83, 2.774, 5.74], [2.514, 5.866, 5.865], [5.71, 3.415, 8.213], [7.453, 8.954, 14.695], [1.091, 10.074, 14.488], [7.04, 8.724, 6.039], [5.374, 4.816, 13.206], [1.647, 10.326, 12.94], [8.46, 1.379, 8.221], [5.228, 3.344, 9.743], [8.254, 0.584, 13.094], [4.424, 7.41, 6.785], [8.453, 7.311, 11.487], [5.634, 8.903, 5.235], [5.923, 5.558, 11.862], [8.308, 1.986, 13.899], [9.16, 6.843, 7.578], [8.917, 5.226, 5.528], [3.673, 1.619, 9.758], [7.971, 7.455, 9.942], [3.354, 1.25, 6.717], [6.888, 8.104, 7.561], [10.007, 6.879, 11.514], [7.098, 3.296, 5.944], [4.581, 2.198, 6.205], [8.854, 0.055, 7.371], [1.486, 0.98, 15.316], [9.805, 2.624, 13.719], [1.863, 7.658, 7.662], [7.393, 6.197, 12.06], [4.798, 6.731, 11.703], [3.167, 0.047, 12.383], [8.114, 7.74, 5.293], [9.176, 1.585, 22.75], [6.994, 1.423, 17.158], [7.927, 5.206, 19.131], [6.368, 1.583, 22.8], [9.177, 5.088, 22.748], [8.455, 8.6, 19.225], [1.438, 3.334, 20.989], [3.933, 8.584, 22.751], [5.418, 8.602, 18.757], [10.406, 5.068, 18.921], [1.852, 8.645, 17.243], [10.472, 10.332, 22.377], [7.788, 3.413, 17.368], [4.04, 3.293, 18.674], [3.928, 1.59, 22.746], [7.85, 1.728, 15.402], [7.805, 1.585, 21.278], [5.348, 1.785, 18.52], [3.969, 6.833, 20.792], [2.749, 1.63, 19.165], [9.183, 8.586, 22.751], [0.419, 3.348, 17.126], [5.529, 6.915, 16.794], [3.925, 5.088, 22.752], [6.366, 5.083, 22.802], [3.962, 3.341, 20.792], [6.887, 5.302, 17.178], [5.222, 6.834, 22.377], [3.413, 2.107, 14.974], [2.556, 5.086, 21.276], [9.355, 3.334, 18.641], [9.226, 6.802, 18.724], [4.336, 6.92, 18.55], [6.688, 3.335, 20.988], [10.474, 6.834, 22.373], [2.727, 4.976, 19.06], [8.142, 10.266, 17.189], [8.018, 1.528, 19.087], [0.007, 1.638, 18.916], [9.214, 3.333, 20.794], [1.34, 5.305, 17.547], [1.466, 1.478, 17.519], [7.804, 5.085, 21.277], [4.407, 10.349, 18.584], [9.216, 10.333, 20.793], [1.118, 5.085, 22.799], [6.969, 4.904, 15.235], [9.323, 10.405, 18.735], [1.117, 1.584, 22.804], [6.374, 8.586, 22.803], [6.691, 10.334, 20.985], [5.217, 3.335, 22.375], [8.124, 6.888, 17.071], [5.605, 10.429, 16.864], [6.692, 6.836, 20.991], [5.224, 10.333, 22.376], [1.441, 10.335, 20.989], [3.967, 10.331, 20.794], [0.452, 10.058, 17.595], [9.217, 6.836, 20.791], [2.966, 10.427, 17.216], [2.56, 8.586, 21.277], [2.554, 1.585, 21.278], [3.031, 2.876, 16.921], [5.226, 4.933, 18.359], [1.444, 6.836, 20.983], [2.904, 6.798, 17.102], [10.468, 3.333, 22.377], [1.864, 8.82, 15.195], [7.809, 8.585, 21.278], [1.124, 8.583, 22.8], [2.866, 8.555, 19.07], [1.12, 5.552, 15.559], [10.03, 9.689, 14.328], [3.948, 0.95, 13.42], [3.379, 6.295, 14.571], [0.458, 7.229, 17.783], [0.493, 4.075, 14.411], [2.465, 3.443, 14.057], [6.802, 8.642, 16.613], [0.803, 2.511, 11.447]]}, "structure_after_r2SCAN": {"cell_angstrom": [10.5, 10.5, 28.0], "elements": "Si O Si O O O O O O Si O O Si O O O Si O O O Si O O O Si O O O O O Si O Si Si Si Si Si Si O O O O O Si Si O O O Si O O Si O Si Si O O Si O Si O O O O Si O O O O O Si O O Hf O O O O O O O O Hf Hf O Hf O O Hf O O O O O O O O O Hf Hf Hf Hf Hf Hf Hf O Hf O O O O O Hf Hf Hf Hf O O O Hf O O O Hf O O O Hf O O O O O Hf Hf O O O O Hf O Hf O O O O O Ba O In O In Ba", "tags": "001010011000010001111111000001010000111000110110110101100110010001101110211221221112112121212112221212111221111211212211222211222212122112121221111111111", "positions_angstrom": [[4.132, 8.754, 5.897], [2.688, 8.373, 5.196], [8.57, 9.733, 13.574], [7.721, 10.191, 6.258], [8.53, 8.718, 12.274], [3.812, 10.216, 6.505], [1.936, 1.716, 6.016], [3.665, 3.183, 10.04], [3.986, 9.019, 12.2], [5.612, 3.394, 6.609], [0.353, 2.418, 8.105], [10.269, 0.332, 6.612], [8.254, 7.881, 8.433], [9.348, 2.88, 10.243], [8.756, 3.938, 7.868], [3.432, 5.638, 8.316], [9.342, 2.672, 8.699], [3.121, 0.626, 10.876], [1.156, 4.78, 12.273], [5.419, 1.615, 9.917], [3.608, 7.673, 11.408], [6.029, 4.444, 10.584], [7.546, 3.272, 13.379], [1.441, 6.166, 9.912], [0.407, 1.832, 6.567], [3.043, 1.366, 8.285], [9.001, 9.326, 8.416], [4.945, 4.82, 6.186], [0.233, 7.231, 5.517], [2.237, 7.152, 12.125], [9.237, 6.753, 5.955], [3.4, 7.914, 9.829], [8.638, 3.799, 6.241], [2.546, 6.866, 8.94], [3.883, 5.871, 6.76], [1.753, 7.31, 6.043], [1.034, 6.166, 11.505], [6.369, 3.934, 14.246], [5.652, 2.807, 15.222], [9.83, 2.774, 5.74], [2.514, 5.866, 5.865], [5.71, 3.415, 8.213], [7.437, 9.224, 14.563], [1.126, 10.263, 14.395], [7.04, 8.724, 6.039], [5.418, 4.651, 13.105], [1.734, 10.44, 12.862], [8.46, 1.379, 8.221], [5.316, 3.283, 9.746], [8.41, 0.766, 12.997], [4.424, 7.41, 6.785], [8.513, 7.3, 11.514], [5.634, 8.903, 5.235], [5.976, 5.488, 11.822], [8.644, 2.143, 13.845], [9.16, 6.843, 7.578], [8.917, 5.226, 5.528], [3.786, 1.549, 9.732], [8.059, 7.438, 9.954], [3.354, 1.25, 6.717], [6.888, 8.104, 7.561], [10.029, 6.745, 11.63], [7.098, 3.296, 5.944], [4.581, 2.198, 6.205], [8.854, 0.055, 7.371], [1.488, 1.154, 15.224], [10.134, 2.71, 13.568], [1.863, 7.658, 7.662], [7.384, 6.238, 12.082], [4.806, 6.616, 11.646], [3.298, -0.022, 12.394], [8.114, 7.74, 5.293], [9.271, 1.937, 22.589], [7.018, 1.814, 16.88], [8.01, 5.538, 18.979], [6.462, 1.935, 22.639], [9.272, 5.439, 22.586], [8.55, 8.928, 19.074], [1.532, 3.686, 20.827], [4.028, 8.936, 22.59], [5.494, 9.036, 18.514], [10.477, 5.391, 18.687], [1.89, 8.978, 17.122], [10.566, 10.684, 22.216], [7.84, 3.786, 17.152], [4.108, 3.628, 18.523], [4.022, 1.942, 22.585], [8.352, 1.885, 15.394], [7.9, 1.936, 21.116], [5.43, 2.132, 18.396], [4.063, 7.185, 20.63], [2.823, 1.932, 19.012], [9.278, 8.938, 22.589], [0.507, 3.653, 16.916], [5.561, 7.281, 16.662], [4.019, 5.439, 22.59], [6.461, 5.435, 22.64], [4.057, 3.693, 20.63], [6.928, 5.646, 17.082], [5.316, 7.186, 22.216], [3.792, 1.862, 15.113], [2.651, 5.437, 21.114], [9.414, 3.673, 18.447], [9.313, 7.134, 18.54], [4.414, 7.313, 18.433], [6.782, 3.686, 20.826], [10.569, 7.186, 22.211], [2.772, 5.284, 18.894], [8.012, 10.568, 17.146], [8.08, 1.93, 18.906], [0.053, 1.992, 18.749], [9.308, 3.685, 20.632], [1.459, 5.64, 17.335], [1.489, 1.817, 17.354], [7.899, 5.436, 21.115], [4.457, 10.762, 18.411], [9.311, 10.685, 20.632], [1.213, 5.437, 22.637], [6.68, 5.205, 15.171], [9.322, 10.765, 18.58], [1.212, 1.935, 22.643], [6.468, 8.938, 22.641], [6.786, 10.685, 20.824], [5.312, 3.686, 22.214], [8.168, 7.205, 16.923], [5.525, 10.906, 16.543], [6.787, 7.188, 20.829], [5.319, 10.684, 22.214], [1.536, 10.687, 20.827], [4.062, 10.683, 20.633], [0.497, 10.361, 17.528], [9.312, 7.188, 20.629], [3.043, 10.808, 16.982], [2.655, 8.937, 21.116], [2.648, 1.937, 21.116], [3.164, 3.114, 16.799], [5.274, 5.31, 18.249], [1.538, 7.188, 20.822], [2.989, 7.164, 17.02], [10.562, 3.685, 22.216], [1.958, 9.048, 15.108], [7.904, 8.936, 21.117], [1.219, 8.935, 22.639], [2.954, 8.951, 18.918], [1.615, 5.619, 15.34], [10.086, 9.804, 14.255], [4.14, 0.756, 13.474], [3.862, 6.694, 14.602], [0.509, 7.525, 17.503], [1.057, 3.983, 14.298], [2.927, 3.163, 14.05], [6.793, 9.007, 16.486], [0.901, 2.408, 11.277]]}, "run_times": ["melt and quench of 2 cells with the learned potential PET-MAD, 64 runs (153 atoms): 2,117 to 4,718 s each on 4 vCPUs (AMD EPYC, Intel Xeon).", "r²SCAN relaxation, 128 runs (153 atoms): 93 to 873 s each on 16 vCPUs (AMD EPYC, Intel Xeon).", "HSE06 single point, 4 runs (153 atoms): 339 to 853 s each on 16 vCPUs (AMD EPYC, Intel Xeon)."]}